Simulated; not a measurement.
{"formula": "YMgZn2", "space_group": "Fm-3m", "property": "Bader charges", "method": {"name": "r²SCAN, with Bader's analysis of the density", "program": "our DFT code", "known_error": "In our tests on over 100 crystals, our DFT code's and VASP's mean charges of an element differed by 0.01 e in the median, and by about 0.3 e at most, in perchlorates, where our DFT code's match a calculation with all the electrons."}, "notes": ["A Bader charge is not an oxidation state: in a salt it's usually smaller, and in an alloy it also counts how the atoms share the space.", "Our own script averages the atoms' charges, and gives any maximum of the density on a bond between two like atoms of a non-metal or metalloid to those atoms.", "Electrons between the atoms, as in an electride, count as an atom's unless the density has a maximum there."], "structure": {"cell": {"a": 6.789}, "sites": [["Y", "4a", 0, 0, 0], ["Mg", "4b", 0.5, 0.5, 0.5], ["Zn", "8c", 0.25, 0.25, 0.25]], "relaxed_in": "r²SCAN", "starting_structure": "a calculated one from the Materials Project"}, "values": {"mean_charges_e": {"Y": 1.46, "Mg": 1.51, "Zn": -1.48}, "mean_basin_volumes_Å3": {"Y": 16.6, "Mg": 6.8, "Zn": 27.4}}, "ground_state": {"method": "r²SCAN", "program": "our DFT code", "energy_above_hull_meV_per_atom": 0, "magnetic_order": "none"}, "run_times": {"this_property": ["Our DFT code, r²SCAN single point with Bader charges (4 atoms, 14×14×14 k-mesh): 8 s on 4 vCPUs (AMD EPYC)."]}}